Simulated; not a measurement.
{"formula": "LiTbO2", "space_group": "Pnma", "property": "surface energy and band edges", "of": {"face": "(0 0 1)", "termination": "Li, with half a plane of O at 0.85 Å, O at 1.09 Å and Tb at 1.89 Å beneath it as cut"}, "method": {"name": "r²SCAN on a slab, with HSE06 for the band edges that are marked so", "program": "our DFT code", "known_error": "In our tests on ten faces, ionisation energies were on average 0.4 eV off in HSE06 and 0.8 in r²SCAN, and up to 1.1 and 1.7 too low (MgO), and seven faces' affinities 0.3 and 0.4 eV off on average, and up to 0.9 and 1.2; the surface energy is untested."}, "notes": ["The band edges are the crystal's own, and leave out the face's states in the gap.", "The cut isn't flat, but goes round some atoms.", "The cut breaks 10.5 Li–O (1.92 Å) and 5.3 Tb–O (2.22 Å) bonds per nm², for the two new faces together.", "The band edges leave out the 4f levels of Tb, which may really lie in the gap and set the ionisation energy or the affinity.", "The slab is bare and stoichiometric. A learned potential (PET-OMat) chose its cut and starting positions, from which r²SCAN relaxed it, with its middle held. A reconstruction may have been missed.", "The remaining notes are on the crystal's structure and ground state.", "Tb is calculated as trivalent, with its 4f electrons held in the core, so their moment and levels are left out. Its PAW file is pslibrary's, regenerated with an added f projector that was set by agreement with VASP.", "Tb's filled 4f level can really lie above the anions' bands, and narrow the gap greatly.", "The gap in r²SCAN is usually too narrow, unless a real 4f level lies inside it."], "caution": "Some of these results are doubtful; see the notes after them.", "values": {"surface_energy_J_per_m2": 1.16, "ionisation_energy_eV": 5.2, "electron_affinity_eV": -0.03, "ionisation_energy_hse06_eV": 5.92, "electron_affinity_hse06_eV": -0.31, "gap_at_face_eV": 3.62, "filled_surface_states_above_valence_top_eV": 0.49, "empty_surface_states_below_conduction_bottom_eV": 1.12, "tensile_surface_stress_averaged_over_directions_N_per_m": 0.2, "outer_atoms_move_out_from_slab_middle_A": {"Li": -0.05}}, "structure": {"cell": {"a": 11.23, "b": 3.39, "c": 5.283}, "sites": [["Li", "4c", 0.0657, 0.25, 0.0961], ["Tb", "4c", 0.3596, 0.25, 0.0453], ["O", "4c", 0.0268, 0.25, 0.743], ["O", "4c", 0.2036, 0.25, 0.3029]], "relaxed_in": "r²SCAN", "starting_structure": "a calculated one from the Materials Project", "slab": {"atoms": 48, "thickness_A": 15.8, "surface_cell": {"a": 3.39, "b": 11.23, "gamma": 90.0}}}, "ground_state": {"method": "r²SCAN", "program": "our DFT code", "energy_above_hull_meV_per_atom": 0, "magnetic_order_without_4f_moments": "none"}, "notes_on_the_results": {"notes": ["The lowest of the face's empty states lies only 1.09 eV under the vacuum level, and so may reach well outside the face.", "The remaining notes are on the crystal's structure and ground state.", "Only estimates put some other structures of this formula higher, so one may still be lower. They rest on stored DFT results in VASP's r²SCAN, shifted by a fit to the scale of our DFT code's r²SCAN. Only the shift depends on structures that a learned potential relaxed."]}, "run_times": {"this_property": ["The learned potential PET-OMat, first guess at the structure, which DFT may not use (16 atoms): 8 s on 4 vCPUs (AMD EPYC).", "The learned potential PET-OMat, screening and relaxations of candidate slabs, 3 runs (at most 128 atoms): from 40 s (1 face) to 7.6 min (13 faces) on 16 vCPUs (AMD EPYC), summing to 9.9 min.", "Our DFT code, r²SCAN relaxation in a fixed cell, 2 runs (cell with vacuum): 89 s (32 atoms, 10 k-points, 5 steps) and 2.8 min (64 atoms, 6 k-points, 6 steps) on 4 vCPUs (Intel Xeon).", "Our DFT code, r²SCAN single point, 4 runs: from 8 s (16 atoms, 60 k-points) to 64 s (32 atoms, 12 k-points, cell with vacuum) on 4 vCPUs (Intel Xeon), summing to 2.5 min.", "Our DFT code, r²SCAN relaxation in a fixed cell, 5 runs (cell with vacuum): from 7 s (16 atoms, 20 k-points, 4 steps) to 54 s (96 atoms, 6 k-points, 6 steps) on 16 vCPUs (AMD EPYC), summing to 2.0 min.", "Our DFT code, r²SCAN relaxation in a fixed cell (16 atoms, 20 k-points, cell with vacuum, 5 steps): 27 s on 4 vCPUs (AMD EPYC).", "Our DFT code, r²SCAN single point, 4 runs (cell with vacuum): from 9 s (32 atoms, 24 k-points) to 39 s (96 atoms, 8 k-points) on 16 vCPUs (AMD EPYC), summing to 84 s.", "Our DFT code, r²SCAN single point, 7 runs: from 8 s (16 atoms, 12 k-points, cell with vacuum) to 31 s (32 atoms, 24 k-points, cell with vacuum) on 4 vCPUs (AMD EPYC), summing to 2.0 min.", "Our DFT code, r²SCAN single point with band energies, 4 runs (cell with vacuum): from 20 s (32 atoms, 24 k-points, bands at 37 k-points) to 69 s (96 atoms, 8 k-points, bands at 14 k-points) on 16 vCPUs (AMD EPYC), summing to 2.7 min.", "Our DFT code, r²SCAN single point with band energies, 2 runs (16 atoms, bands at 1 k-point): 8 s (24 k-points) and 9 s (32 k-points) on 4 vCPUs (AMD EPYC).", "Our DFT code, HSE06 single point with band energies (16 atoms, 24 k-points, bands at 5 k-points): 69 s on 16 vCPUs (AMD EPYC).", "Our DFT code, HSE06 single point, 4 runs (cell with vacuum): from 35 s (16 atoms, 12 k-points) to 48 min (64 atoms, 4 k-points) on 16 vCPUs (AMD EPYC), summing to 56 min.", "Together these used 20 vCPU-hours.", "These runs were for 4 cuts of its faces together."]}}